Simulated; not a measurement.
{"formula": "Gd4Ni2Zn3", "space_group": "P2/m", "property": "magnetic ground state among collinear orders", "method": {"name": "r²SCAN", "program": "dft", "known_error": "On compounds whose moments are Gd's in our tests, it told rightly whether a magnet has a net moment or is an antiferromagnet in 74 of 88, and gave a net moment to 14 of the 68 antiferromagnets. Its competing phases and elements may have used any of our builds. Put on one zero, their energies agreed within 0.13 meV per atom in nine of ten, but about one magnetic run in fifty ended in another state."}, "notes": ["The moments are spins alone, and a site's is that within a sphere whose radius is about 0.4 of its atom's shortest bond.", "A label such as Gd1 counts that element's sites, in the structure's order.", "r²SCAN can choose the wrong magnetic order in a metal."], "caution": "Some of these results are doubtful; see the notes after them.", "values": {"magnetic_order": "antiferromagnetic", "kind_of_order_is_decided_in_this_method": true, "net_moment_μB_per_formula_unit": 0.0, "site_moments_μB": {"Gd1": [7.1, -7.1], "Gd2": [7.16, -7.16]}, "list_of_orders": [{"order": "the ground state's order (spins opposed in all of the Gd1–Gd1 pairs at 3.21 Å, none of the Gd1–Gd2 pairs at 3.50 Å, all of the Gd1–Gd1 pairs at 3.62 Å, none of the Gd1–Gd2 pairs at 3.64 Å and all at 3.79 Å)", "energy_meV_per_magnetic_atom": -28}, {"order": "spins opposed in all of the Gd1–Gd1 pairs at 3.21 Å, none of the Gd1–Gd2 pairs at 3.50 Å, all of the Gd1–Gd1 pairs at 3.62 Å, all of the Gd1–Gd2 pairs at 3.64 Å and all at 3.79 Å", "energy_meV_per_magnetic_atom": -24}, {"order": "spins opposed in none of the Gd1–Gd1 pairs at 3.21 Å, none of the Gd1–Gd2 pairs at 3.50 Å, all of the Gd1–Gd1 pairs at 3.62 Å, all of the Gd1–Gd2 pairs at 3.64 Å and all at 3.79 Å", "energy_meV_per_magnetic_atom": -23}, {"order": "parallel spins", "energy_meV_per_magnetic_atom": 0}]}, "structure": {"cell": {"a": 7.068, "b": 3.611, "c": 7.652, "beta": 105.69}, "sites": [["Gd", "2m", 0.0764, 0, 0.7156], ["Gd", "2m", 0.3888, 0, 0.2012], ["Ni", "2n", 0.3372, 0.5, 0.893], ["Zn", "1b", 0, 0.5, 0], ["Zn", "2n", 0.3115, 0.5, 0.5224]], "relaxed_in": "r²SCAN", "starting_structure": "a calculated one from the Open Quantum Materials Database"}, "ground_state": {"method": "r²SCAN", "program": "dft", "energy_above_hull_meV_per_atom": 24}, "notes_on_the_results": {"notes": ["By their coarse meshes of k-points, the list's energies can be several meV off.", "Spins are opposed in all of the Gd1–Gd1 pairs at 3.18 Å and in none of the Gd1–Gd2 pairs at 3.51 Å. The spins form alternating (012) layers, 2.6 Å apart.", "This is the lowest state found from 34 collinear starts. The list's distances and energies, per Gd, are from rougher runs with fewer k-points, on the structure relaxed from parallel spins. With the two compared states relaxed and with the full k-points, this state lies 29 meV per Gd below parallel spins. The list leaves out further states, from −9.2 up."]}}